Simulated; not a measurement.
{"formula": "Bi2S6O21", "space_group": "P-1", "property": "point defect", "of": {"defect": "Sn on Bi's site", "site": ["Bi", "2i", 0.0906, 0.0944, 0.2668]}, "method": {"name": "HSE06 supercell at one k-point, with the atoms held where r²SCAN+rVV10 left them after a search in PBEsol, and corrected for its size", "program": "VASP 6.6.1, with our DFT code for the band gap and the permittivities, and pydefect 0.10.1 for the correction"}, "notes": ["Only the nearest neighbours are listed, so longer bonds may be left out.", "In such a compound of Bi, HSE06's gap may be too wide as well as too narrow, and the levels' depths err with it.", "The remaining notes are on the crystal's structure and ground state.", "A crystal with this formula and space group has been made, but this one began from another, predicted structure, and needn't have the same arrangement of atoms.", "Without spin–orbit coupling, a wide gap in r²SCAN+rVV10 of an oxide of Bi is typically within about 10% of the measured edge of absorption.", "With spin–orbit coupling a gap in r²SCAN+rVV10 is usually too narrow, so it needn't be nearer the real one than the gap without."], "caution": "Some of these results are doubtful; see the notes after them.", "structure": {"cell": {"a": 6.54, "b": 10.185, "c": 11.474, "alpha": 91.13, "beta": 97.35, "gamma": 94.39}, "sites": [["Bi", "2i", 0.0906, 0.0944, 0.2668], ["Bi", "2i", 0.3416, 0.4136, 0.7239], ["S", "2i", 0.0838, 0.8098, 0.4493], ["S", "2i", 0.1296, 0.446, 0.2349], ["S", "2i", 0.1658, 0.1698, 0.9296], ["S", "2i", 0.2218, 0.6736, 0.9089], ["S", "2i", 0.4247, 0.0672, 0.7746], ["S", "2i", 0.4673, 0.702, 0.5419], ["O", "2i", 0.0169, 0.5118, 0.6894], ["O", "2i", -0.0118, 0.0975, 0.8615], ["O", "2i", 0.0052, 0.4216, 0.1068], ["O", "2i", 0.029, 0.7978, 0.5672], ["O", "2i", 0.0706, 0.2474, 0.6423], ["O", "2i", 0.166, 0.9414, 0.4234], ["O", "2i", 0.1878, 0.7776, 0.8245], ["O", "2i", 0.1698, 0.165, 0.0545], ["O", "2i", 0.2127, 0.3225, 0.2698], ["O", "2i", 0.2107, 0.302, 0.8885], ["O", "2i", 0.2477, 0.7121, 0.0296], ["O", "2i", 0.2681, 0.7153, 0.4406], ["O", "2i", 0.2396, 0.0076, 0.7032], ["O", "2i", 0.2905, 0.5474, 0.2191], ["O", "2i", 0.3686, 0.5831, 0.8756], ["O", "2i", 0.381, 0.6272, 0.6325], ["O", "2i", 0.4115, 0.0191, 0.2044], ["O", "2i", 0.364, 0.0869, 0.9072], ["O", "2i", 0.4058, 0.3741, 0.5253], ["O", "2i", 0.4472, 0.1668, 0.4233], ["O", "2i", 0.5107, 0.803, 0.2637]], "relaxed_in": "r²SCAN+rVV10", "starting_structure": "a calculated one from the Alexandria database"}, "values": {"host_band_gap_eV": 6.02, "stable_charges": [1, -1], "transition_levels": [{"charges": "+1/-1", "above_valence_band_eV": 2.32, "below_conduction_band_eV": 3.7}]}, "ground_state": {"method": "r²SCAN+rVV10", "program": "our DFT code", "energy_above_hull_meV_per_atom": 0, "magnetic_order": "none"}, "notes_on_the_results": {"notes": ["Charges from +1 to −1 were calculated, in a supercell of 116 atoms whose images lie 11.7 Å apart. There, at one mean-value k-point, away from Γ, VASP relaxed ten defect structures with PBEsol, and then, with r²SCAN+rVV10, the best at each charge that the defect held. A relaxation stops, often at its first step in the second functional, once it is predicted to gain under 4 meV more in the first or 8 meV in the second, and that gain is counted. One that runs out of steps may have up to 50 meV left. The size correction (after Kumagai and Oba) uses a static permittivity of 10.0 to 16.1 by axis. Of two sites it is on the one that is lowest at a charge of −1, by 0.03 eV in PBEsol. Its other charges were started only there, and on another site its levels may differ.", "VASP then ran HSE06 on three of the defect's structures and on the perfect cell, with the atoms held. Those are the states that were stable in r²SCAN or might become so, and the hybrid hasn't tested any other charge. The valence-band top is the perfect cell's highest level, moved by r²SCAN's step from its k-point to the true top, and the gap of 6.0 eV is HSE06's by our DFT code. These values leave out spin–orbit coupling, which narrows the ground state's gap by 1.12 eV.", "As the Fermi level rises through the gap, the defect's charge goes from +1 to −1. (+1/−1) lies 2.32 eV above the valence-band top and 3.70 eV below the conduction-band bottom. It takes more than one electron at once (negative U), and there the charge 0 lies 0.16 eV higher.", "Counting from the valence-band top, the study from r²SCAN+rVV10's energies, in the same gap, has (+1/−1) at 2.38 eV.", "At a charge of −1, it has 9 O at 2.46 to 2.88 Å, where Bi had 9 O at 2.39 to 2.80 Å. At a charge of +1, it has 7 O at 2.08 to 2.36 Å, where Bi had 9 O at 2.39 to 2.80 Å (of which 2 O are now 2.95 to 3.14 Å away), and lies 0.3 Å off the site.", "The remaining notes are on the crystal's structure and ground state.", "The crystal's relaxation moved far from the starting structure.", "The crystal's strongest bonds, judged by their lengths, formed layers before its relaxation, and now form a three-dimensional network.", "The ground state's band edges weren't searched for again with spin–orbit coupling, so its gap with that may be too wide."], "on_the_method": {"known_error": "Twenty donors' levels were 0.13 eV from measured ones on average, but the eight deeper than 0.1 eV were 0.3 off and the worst 1.2."}}, "run_times": {"this_property": ["Our DFT code, r²SCAN single point, 2 runs (58 atoms): 14 s (16 k-points) and 39 s (60 k-points) on 16 vCPUs (AMD EPYC).", "Our DFT code, r²SCAN single point with band energies, 2 runs (58 atoms, 16 k-points): 20 s (bands at 14 k-points) and 51 s (bands at 63 k-points) on 16 vCPUs (AMD EPYC).", "Our DFT code, HSE06 single point with band energies (58 atoms, 8 k-points, bands at 1 k-point): 5.6 min on 32 vCPUs (AMD EPYC).", "Our DFT code, r²SCAN single point with band energies (58 atoms, 32 k-points, bands at 4 k-points): 27 s on 16 vCPUs (AMD EPYC).", "Our DFT code, r²SCAN DFPT Γ-point phonons, permittivity and Born charges with their ground state (58 atoms, 16 k-points, further k-points of its own for the field's response): 5.2 min on 16 vCPUs (AMD EPYC).", "pydefect, finite-size charge corrections, 11 runs: 2 to 5 s each on 4 vCPUs (AMD EPYC), summing to 33 s.", "Its runs, timed or not, include those on the perfect crystal, and the semilocal search for the defect's structures."]}}